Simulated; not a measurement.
{"series": "Binding of C₃H₂O₄²⁻, to give La(III) with n × malonate, at a net charge of +3 − 2n", "what_changes": "the number of ligands, n", "about": "These values are gathered from the members' own records, and the series may have further members that aren't given here. A pair of members is compared in the methods that have both. The methods disagree on it if two put it in opposite orders, each by more than any stated margin, and it's otherwise too close to tell if one is within that margin. Signs are counted likewise. A percentage is null where the mean size is within the margin. Agreement between methods doesn't show that they're right.", "quantities": [{"quantity": "log₁₀ K of binding, with 12 outer waters", "methods_and_checks": ["Single points in def2-TZVPD and SMD water, with any CCSD(T) in a local approximation (DLPNO) and near its basis limit, on B3LYP-D4's structures and vibrations of the lowest forms that a learned potential proposed, at 25 °C. Any CCSD(T) has ωB97M-V's outer waters. All methods share their arrangements, which scatter by about 6 kJ/mol a solute, so small differences between members may be chance. Against 553 binding constants that were measured, or follow from measured constants, ωB97M-V's values with 12 outer waters were 2.5 powers of ten off on average (50% of their mean size), with a mean error of +1.8. The other methods' average misses were: PBE0-D3(BJ) 3.3, r²SCAN-D4 2.9, CCSD(T) 2.5 (on 131). Between like-charged cases that differ only in the ion or the ligand, the 2741 changes were off by 67% of their measured mean size, and 92% of the 1754 of a power of ten or more had the right sign. Within one oxidation state, the 2708 changes were off by 67% of their measured mean size, and 92% of the 1736 of a power of ten or more had the right sign. The check of ωB97M-V, whose marks were 2 powers of ten, 50% and 85%, was missed."], "members": [{"member": "n = 1", "note": "[La(H₂O)₉]³⁺ + C₃H₂O₄²⁻ ⇌ [La(C₃H₂O₄)(H₂O)₈]⁺ + H₂O.", "ωB97M-V": 5.6, "PBE0-D3(BJ)": 7.3, "r²SCAN-D4": 6.7}, {"member": "n = 2", "note": "[La(C₃H₂O₄)(H₂O)₈]⁺ + C₃H₂O₄²⁻ ⇌ [La(C₃H₂O₄)₂(H₂O)₇]⁻ + H₂O.", "ωB97M-V": 1.0, "PBE0-D3(BJ)": 0.2, "r²SCAN-D4": 0.7}], "agreement": {"margin": 0.5, "all methods": {"on_each_member's_sign": {"agree": 1, "disagree": 0, "too_close_to_tell": 1}, "on_each_pair's_order": {"agree": 1, "disagree": 0}}, "PBE0-D3(BJ) against ωB97M-V": {"on_each_member's_sign": {"agree": 1, "disagree": 0, "too_close_to_tell": 1}, "on_each_pair's_order": {"agree": 1, "disagree": 0}, "mean_difference": 0.45, "mean_absolute_difference_as_percent_of_the_mean_size": 37.9, "mean_absolute_difference_in_changes_between_members_as_percent_of_their_mean_size": 54.3}, "r²SCAN-D4 against ωB97M-V": {"on_each_member's_sign": {"agree": 2, "disagree": 0}, "on_each_pair's_order": {"agree": 1, "disagree": 0}, "mean_difference": 0.4, "mean_absolute_difference_as_percent_of_the_mean_size": 21.2, "mean_absolute_difference_in_changes_between_members_as_percent_of_their_mean_size": 30.4}}}, {"quantity": "log₁₀ K of binding, with no outer waters", "methods_and_checks": ["Single points in def2-TZVPD and SMD water, with any CCSD(T) in a local approximation (DLPNO) and near its basis limit, on B3LYP-D4's structures and vibrations of the lowest forms that a learned potential proposed, at 25 °C. Each species' form was chosen by ωB97M-V, allowing for outer waters, and so needn't be its lowest without them, or in another method. Against 553 binding constants that were measured, or follow from measured constants, ωB97M-V's values with no outer waters were 9.3 powers of ten off on average (185% of their mean size), with a mean error of +9.3. The other methods' average misses were: PBE0-D3(BJ) 10.0, r²SCAN-D4 10.1, LC-ωPBE-D3(BJ) 10.4, CCSD(T) 9.1 (on 188). Between like-charged cases that differ only in the ion or the ligand, the 2741 changes were off by 121% of their measured mean size, and 93% of the 1754 of a power of ten or more had the right sign. Within one oxidation state, the 2708 changes were off by 120% of their measured mean size, and 93% of the 1736 of a power of ten or more had the right sign. The check of ωB97M-V, whose marks were 2 powers of ten, 50% and 85%, was missed."], "members": [{"member": "n = 1", "note": "[La(H₂O)₉]³⁺ + C₃H₂O₄²⁻ ⇌ [La(C₃H₂O₄)(H₂O)₈]⁺ + H₂O.", "ωB97M-V": 8.7, "PBE0-D3(BJ)": 9.3, "r²SCAN-D4": 9.9, "LC-ωPBE-D3(BJ)": 8.2}, {"member": "n = 2", "note": "[La(C₃H₂O₄)(H₂O)₈]⁺ + C₃H₂O₄²⁻ ⇌ [La(C₃H₂O₄)₂(H₂O)₇]⁻ + H₂O.", "ωB97M-V": 7.6, "PBE0-D3(BJ)": 8.3, "r²SCAN-D4": 9.1, "LC-ωPBE-D3(BJ)": 7.0}], "agreement": {"margin": 0.5, "all methods": {"on_each_member's_sign": {"agree": 2, "disagree": 0}, "on_each_pair's_order": {"agree": 1, "disagree": 0}}, "PBE0-D3(BJ) against ωB97M-V": {"on_each_member's_sign": {"agree": 2, "disagree": 0}, "on_each_pair's_order": {"agree": 1, "disagree": 0}, "mean_difference": 0.65, "mean_absolute_difference_as_percent_of_the_mean_size": 8.0, "mean_absolute_difference_in_changes_between_members_as_percent_of_their_mean_size": 9.1}, "r²SCAN-D4 against ωB97M-V": {"on_each_member's_sign": {"agree": 2, "disagree": 0}, "on_each_pair's_order": {"agree": 1, "disagree": 0}, "mean_difference": 1.35, "mean_absolute_difference_as_percent_of_the_mean_size": 16.6, "mean_absolute_difference_in_changes_between_members_as_percent_of_their_mean_size": 27.3}, "LC-ωPBE-D3(BJ) against ωB97M-V": {"on_each_member's_sign": {"agree": 2, "disagree": 0}, "on_each_pair's_order": {"agree": 1, "disagree": 0}, "mean_difference": -0.55, "mean_absolute_difference_as_percent_of_the_mean_size": 6.7, "mean_absolute_difference_in_changes_between_members_as_percent_of_their_mean_size": 9.1}}}, {"quantity": "the product's shortest bond from the centre to that ligand, in Å", "methods_and_checks": ["B3LYP-D4 in C-PCM water, with no outer waters. Each species' form was chosen by ωB97M-V, allowing for outer waters, and so needn't be its lowest without them, or in another method."], "members": [{"member": "n = 1", "note": "In [La(C₃H₂O₄)(H₂O)₈]⁺.", "B3LYP-D4": 2.571}, {"member": "n = 2", "note": "In [La(C₃H₂O₄)₂(H₂O)₇]⁻.", "B3LYP-D4": 2.553}]}]}